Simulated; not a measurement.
{"formula": "ZnIn", "space_group": "P2_1/m", "property": "plasma frequency and Fermi velocity", "method": {"name": "r²SCAN", "program": "The DFT code and BoltzTraP2 26.3.1", "known_error": "In our tests on 28 metals, its plasma frequencies missed the measured ones by 13% in the median and were mostly too high, most of all in the magnets Fe and FeSn, at 1.7 and 2.6 times the measured."}, "notes": ["BoltzTraP2 interpolated the bands from 1812 irreducible k-points. The sums over the Fermi surface are at 300 K, without spin–orbit coupling. The plasma frequency is Drude's, unscreened. All electrons are taken to have one mean free path λ, which isn't calculated. Correlations that make electrons heavier are left out."], "values": {"plasma_frequency_eV": 8.61, "rms_fermi_velocity_1e5_m_per_s": 13.9, "resistivity_times_mean_free_path_1e-16_ohm_m2": 9.55, "lowest_plasma_frequency_eV": 7.68, "highest_plasma_frequency_eV": 9.11, "resistivity_times_mean_free_path_along_best_axis_1e-16_ohm_m2": 8.55, "resistivity_times_mean_free_path_along_worst_axis_1e-16_ohm_m2": 11.8}, "structure": {"cell": {"a": 4.183, "b": 4.271, "c": 5.088, "beta": 113.92}, "sites": [["Zn", "2e", 0.0746, 0.25, 0.1514], ["In", "2e", 0.3656, 0.25, 0.7284]], "relaxed_in": "r²SCAN", "starting_structure": "a calculated one from the Alexandria database"}, "ground_state": {"method": "r²SCAN", "program": "dft", "energy_above_hull_meV_per_atom": 48, "magnetic_order": "none"}, "notes_on_the_results": {"notes": ["The plasma frequency is 9.11 eV along b, 8.96 along a and 7.68 normal to the ab plane, with a root mean square of 8.61. On their own k-mesh, these sums have 0.30 states per eV and atom at the Fermi level.", "The resistivity times λ is 8.55 × 10⁻¹⁶ Ω m² along b, 8.89 along a and 11.8 normal to the ab plane, with a harmonic mean of 9.55.", "The remaining notes are on the crystal's structure and ground state.", "The crystal's structure is within 0.1 Å of space group Cmcm.", "Another structure of this formula, one from OQMD in space group P6_3/mmc, lies 25 meV per atom below the crystal."]}, "run_times": {"this_property": ["r²SCAN single point with band energies, 3 runs (4 atoms, 560 k-points): from 17 s (bands at 248 k-points) to 18 s (bands at 320 k-points) on 4 vCPUs (Intel Xeon), summing to 52 s.", "r²SCAN single point with band energies, 2 runs (4 atoms, 560 k-points): 11 s (bands at 666 k-points) and 12 s (bands at 1,812 k-points) on 16 vCPUs (Intel Xeon).", "BoltzTraP2, band interpolation and Boltzmann transport, 3 runs (4 atoms, 6 bands): from 9 s (248 irreducible k-points) to 25 s (1,812 irreducible k-points) on 4 vCPUs (AMD EPYC), summing to 43 s.", "Together these used 12 vCPU-minutes."]}}